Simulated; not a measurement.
{"formula": "Mg2TaPt3Sb3", "space_group": "Cc", "property": "Mössbauer parameters", "of": {"nucleus": "121Sb"}, "method": {"name": "r²SCAN", "program": "dft", "known_error": "In our tests its isomer shifts missed 16 measured ones by 0.5 mm/s on average, and its quadrupole couplings missed 83 measured ones of various elements, three of them Sb's, by 10% in the median."}, "notes": ["The parameters are for atoms at rest. Velocities are for the γ ray of 37.13 keV. The coupling is eQVzz, for the ground level's tabulated quadrupole moment Q of −543 mb (Stone, IAEA, INDC(NDS)-0833, 2021). A site's number counts its element's sites in the structure's order.", "The isomer shift is against InSb, from the density at the nucleus by a straight line that is fitted to the measured shifts of 16 sites. In our tests that line put InSb itself at +0.47 mm/s, and not at zero. How well it ranks similar crystals hasn't been tested.", "Spin–orbit coupling is left out, which can move the gradients at and beside Ta, Pt and Sb. In our tests it moved some heavy elements' by next to nothing, and Bi's in Bi₂Se₃ by over half.", "Where the asymmetry is near 1, the signs and Vzz's axis say little.", "The remaining notes are on the crystal's structure and ground state.", "The ground state's band edges weren't searched for again with spin–orbit coupling, so its gap with that may be too wide. The ground state's two gaps alone don't show whether spin–orbit coupling has inverted the bands."], "caution": "The crystal's structure or ground state is in some doubt; see the notes after the results.", "values": {"sites": {"Sb1": {"isomer_shift_mm_per_s": 1.88, "quadrupole_coupling_mm_per_s": 2.5, "Vzz_1e21_V_per_m2": -5.71, "asymmetry": 0.97, "Vzz_axis": "at 54° to its shortest bond (to Pt)"}, "Sb2": {"isomer_shift_mm_per_s": 1.97, "quadrupole_coupling_mm_per_s": -0.87, "Vzz_1e21_V_per_m2": 1.99, "asymmetry": 0.95, "Vzz_axis": "at 68° to its shortest bond (to Pt)"}, "Sb3": {"isomer_shift_mm_per_s": 1.93, "quadrupole_coupling_mm_per_s": -3.04, "Vzz_1e21_V_per_m2": 6.94, "asymmetry": 0.65, "Vzz_axis": "at 13° to its shortest bond (to Pt)"}}, "mean_isomer_shift_mm_per_s": 1.93}, "structure": {"cell": {"a": 7.7, "b": 13.325, "c": 7.707, "beta": 109.57}, "sites": [["Mg", "4a", 0, 0.0834, 0], ["Mg", "4a", 0.0059, 0.2519, 0.5007], ["Ta", "4a", 0.0054, 0.4174, 0.0018], ["Pt", "4a", 0.3628, 0.416, 0.1215], ["Pt", "4a", 0.3855, 0.2409, 0.6226], ["Pt", "4a", 0.3906, 0.0744, 0.1376], ["Sb", "4a", 0.2429, 0.085, 0.7559], ["Sb", "4a", 0.2567, 0.2462, 0.2503], ["Sb", "4a", 0.2635, 0.4114, 0.7489]], "relaxed_in": "r²SCAN", "starting_structure": "a calculated one from the Open Quantum Materials Database"}, "ground_state": {"method": "r²SCAN", "program": "dft", "energy_above_hull_meV_per_atom": 0, "magnetic_order": "none"}, "notes_on_the_results": {"notes": ["By Löwdin's projections, Sb1's valence shell holds 1.67 s and 3.92 p electrons, of which the p orbital along the axis of Vzz holds 1.35 electrons, and the two across it 1.28 each on average; Sb2's valence shell holds 1.67 s and 3.91 p electrons, of which the p orbital along the axis of Vzz holds 1.31 electrons, and the two across it 1.30 each on average; Sb3's valence shell holds 1.67 s and 3.91 p electrons, of which the p orbital along the axis of Vzz holds 1.26 electrons, and the two across it 1.33 each on average. These counts move charge from anions to cations, so they compare only between sites with like neighbours, and to about 0.03 electron. In our tests an imbalance of under 0.2 electron followed the gradient poorly. In a few test crystals an s electron was worth about −19 mm/s of shift, and a p electron +1.", "The remaining notes are on the crystal's structure and ground state.", "Without spin–orbit coupling, a narrow gap in r²SCAN of a compound of Sb, Te, Hg or Tl can be too wide as well as too narrow."]}, "run_times": {"this_property": ["r²SCAN single point with electric field gradients (18 atoms, 96 k-points): 19 s on 16 vCPUs (AMD EPYC).", "r²SCAN single point (18 atoms, 96 k-points): 16 s on 16 vCPUs (AMD EPYC).", "Together these used 9.3 vCPU-minutes."]}}